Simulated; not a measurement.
{"formula": "Bi2O2Se", "space_group": "C2/c", "property": "doping limits", "method": {"name": "r²SCAN+rVV10 supercells of the charged native defects, at one k-point, corrected for their size, and set against HSE06's band edges", "program": "VASP 6.6.1, with our DFT code for the band edges and the permittivity, and pydefect 0.10.1 for the correction", "known_error": "Where two crystals' limits differed by 0.75 eV or more, the one with the lower value had reached the higher measured carrier density in 26 of 26 p-type pairs, mostly against three oxides, and 36 of 47 n-type ones, and in wide gaps the limits can be too hopeful by 0.7 eV or more."}, "notes": ["The limits are from vacancies of Bi, O and Se; interstitial Bi, O and Se; the antisites O on Bi, Se on Bi, Bi on O and Bi on Se. Net charges are in brackets, with any spin. With its electrons paired, each is taken at its usual charges, or, if it has none, at growing charges of both signs, up to one that is too great for it, and beyond 4 only as far as its ions' full charges lead. Unpaired electrons are tried where one of those states has a level for them. A listed state needn't be the defect's stable one anywhere in the gap, and at a high charge may include carriers that the host traps beside it. The supercell has 50 atoms, and its images lie 9.7 Å apart. There, at one mean-value k-point, away from Γ, VASP relaxed 46 defect structures with PBEsol, and then, with r²SCAN+rVV10, each defect's best at each charge that it held. A relaxation stops, often at its first step in the second functional, once it is predicted to gain under 4 meV more in the first or 8 meV in the second, and that gain is counted. One that runs out of steps may have up to 50 meV left. The size correction (after Kumagai and Oba) uses a static permittivity of 26 to 99 by axis.", "A limit is the Fermi level at which the first of these native defects costs nothing, and says nothing of whether a dopant dissolves or is shallow.", "The remaining notes are on the crystal's structure and ground state.", "Without spin–orbit coupling, the gap in r²SCAN+rVV10 of a compound of Pb, Bi or Po can be far wider than the real one, as it is in PbTe and Bi₂Te₃.", "With spin–orbit coupling a gap in r²SCAN+rVV10 is usually too narrow, so it needn't be nearer the real one than the gap without."], "caution": "The crystal's structure or ground state is in some doubt; see the notes after the results.", "structure": {"cell": {"a": 9.985, "b": 6.789, "c": 6.963, "beta": 123.51}, "sites": [["Bi", "8f", 0.1355, 0.1845, 0.1679], ["O", "8f", 0.1146, 0.0965, 0.4808], ["Se", "4e", 0, 0.576, 0.25]], "relaxed_in": "r²SCAN+rVV10", "starting_structure": "a calculated one from the Alexandria database"}, "values": {"host_band_gap_eV": 1.61, "p_type_limit_above_valence_band_eV": 0.62, "n_type_limit_below_conduction_band_eV": null, "growth_for_these_limits": "the best for each doping"}, "ground_state": {"method": "r²SCAN+rVV10", "program": "our DFT code", "energy_above_hull_meV_per_atom": 127, "magnetic_order": "none"}, "repeats": [{"of": "the study of doping limits", "report": ["Where the record gives no value, any figure that this repeat has for it isn't a value either.", "With r²SCAN+rVV10, our DFT code recomputed the defects that set a limit in VASP, or come within 0.15 eV of that, on VASP's structures, with its own PAW files and elemental energies. The conditions of growth, the permittivity and HSE06's shift of the band edges weren't recomputed. Our DFT code's orbitals weren't examined, so VASP's runs decide which states count, and which of them move with a band edge. VASP's values are in brackets. Counted from its band edge into the gap, the p-type limit is 0.63 eV (0.62)."], "run_times": {"this_calculation": ["Our DFT code, r²SCAN+rVV10 single point, 3 runs (1 k-point): from 18 s (49 atoms, charged cell) to 23 s (50 atoms) on 4 vCPUs (Intel Xeon), summing to 61 s.", "pydefect, finite-size charge corrections, 2 runs: 2 s each on 4 vCPUs.", "Our DFT code, r²SCAN+rVV10 single point with band energies (10 atoms, 100 k-points, bands at 4 k-points): 14 s on 4 vCPUs (Intel Xeon).", "Together these used 5.3 vCPU-minutes."]}}], "notes_on_the_results": {"notes": ["Aligned by the mean electrostatic potential, HSE06's valence-band top lies 0.26 eV below r²SCAN+rVV10's, and its conduction-band bottom 0.09 eV above r²SCAN+rVV10's, whose gap is 1.26 eV with the supercell's settings. These values leave out spin–orbit coupling, which narrows the ground state's gap by 0.18 eV. The chemical potentials are bounded by the crystal's competing phases, calculated in our DFT code with r²SCAN+rVV10 at 0 K, and by O₂ at 1000 K and 1 bar, with free energies from CODATA and the NIST-JANAF tables. Any lower form of its own formula is ignored. These energies put the crystal 56 meV per atom above its competing phases of other formulas, so it is taken as level with them, which narrows the chemical potentials' range or fixes them. No growth is in equilibrium with so unstable a crystal. Its own atoms' chemical potentials are on average 0.06 eV higher than those that are used, and one element's may be many times that, which could shift a limit either way.", "p-type limit: 0.62 eV, counted from the valence-band top into the gap. With the Fermi level there, the O vacancy (2+) costs nothing. This is with chemical potentials, counted from the elements at 0 K, of −1.00 eV for Bi, −1.58 eV for O and −0.08 eV for Se, in equilibrium with solid Bi₂O₃ from the Materials Project, solid Bi₂OSe₂ from the Materials Project and solid BiOSe from Alexandria. The limit depends on how stable solid BiOSe really is, for which only a predicted structure was used.", "In that growth, with the Fermi level at the valence-band top, the formation energies, in the order in which the donors would pin it, are −1.24 eV for the O vacancy (2+), −1.08 eV for the Se vacancy (2+), −1.08 eV for Bi on O (5+), −0.26 eV for Bi on O (4+, spin 1/2), −0.18 eV for interstitial Bi (5+), −0.09 eV for interstitial Bi (4+, spin 1/2), 0.08 eV for interstitial Bi (3+), 0.38 eV for Se on Bi (+), 2.44 eV for Bi on O (2+, spin 1/2), 3.56 eV for O on Bi (2+, spin 1/2), 3.39 eV for Bi on O (+) and 3.84 eV for O on Bi (+, spin 1). For a lower form of O on Bi (+, spin 1), O on Bi (3+) and Bi on O (3+) there is only a rough estimate from PBEsol, by which each would pin the Fermi level later. Around the O vacancy (2+), its 3 nearest Bi (at first 2.19 to 2.38 Å away) move by 0.1 to 0.4 Å outwards.", "n-type limit: not settled, since the whole cell rearranged around the Se vacancy (2−), which might pin first. The structures that did settle put it at −0.22 eV or more, counted from the conduction-band bottom into the gap. Only with the Fermi level at that value would interstitial O (2−) cost nothing. This is with chemical potentials, counted from the elements at 0 K, of 0.00 eV for Bi, −2.24 eV for O and −0.74 eV for Se, in equilibrium with elemental Bi, solid Bi₂O₃ from the Materials Project and solid Bi₂OSe₂ from the Materials Project.", "In that growth, with the Fermi level at the conduction-band bottom, the formation energies, in the order in which the acceptors would pin it, are 0.43 eV for interstitial O (2−), 0.80 eV for the Bi vacancy (3−), 1.66 eV for the Bi vacancy (2−, spin 1/2), 0.95 eV for Bi on Se (−), 3.88 eV for O on Bi (3−), 4.65 eV for O on Bi (2−, spin 1/2), 2.76 eV for Bi on O (−) and 5.04 eV for O on Bi (−). For a lower form of O on Bi (−) there is only a rough estimate from PBEsol, by which it would pin the Fermi level later. Interstitial O (2−) has 3 Bi at 2.15 to 2.36 Å and 1 O at 2.55 Å, and one Se atom has moved 0.9 Å away from it.", "Interstitial Se (2−), interstitial Se (−), O on Bi (5−), O on Bi (4−), Bi on O (3−) and Bi on O (2−) are left out, since each doesn't hold that charge here, and gives electrons to the conduction band or to distant atoms. Whether a defect holds a charge was tested only in PBEsol or r²SCAN, so a state that is left out might be held with the Fermi level between r²SCAN's band edge and HSE06's. A hole or an electron in a wide orbital that is made of a band's own states is taken to move with that band's edge from r²SCAN to HSE06. The formation energies above include that change, which is 0.52 eV for interstitial Bi (5+), 0.26 eV for interstitial Bi (4+, spin 1/2) and 0.26 eV for O on Bi (2+, spin 1/2).", "The remaining notes are on the crystal's structure and ground state.", "The crystal lies 127 meV per atom above another structure of this formula, one from the Materials Project in space group I4/mmm."]}, "run_times": {"this_property": ["Our DFT code, r²SCAN single point, 2 runs (10 atoms): 6 s (48 k-points) and 16 s (6×6×6 k-mesh) on 4 vCPUs (AMD EPYC).", "Our DFT code, r²SCAN single point with band energies, 3 runs (10 atoms, 48 k-points): from 7 s (bands at 48 k-points) to 12 s (bands at 98 k-points) on 4 vCPUs (AMD EPYC), summing to 26 s.", "Our DFT code, HSE06 single point with band energies (10 atoms, 80 k-points, bands at 8 k-points): 2.4 min on 16 vCPUs (AMD EPYC).", "Our DFT code, r²SCAN single point with band energies (10 atoms, 100 k-points, bands at 4 k-points): 19 s on 4 vCPUs (AMD EPYC).", "Our DFT code, r²SCAN DFPT Γ-point phonons, permittivity and Born charges with their ground state (10 atoms, 80 k-points, further k-points of its own for the field's response): 72 s on 16 vCPUs (AMD EPYC).", "pydefect, finite-size charge corrections, 67 runs: 1 to 3 s each on 4 vCPUs, summing to 2.6 min.", "Its runs, timed or not, include those on the perfect crystal, and any on an element, but not those behind its hull of competing phases."]}}